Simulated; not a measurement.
{"formula": "Ti6ZnBi", "space_group": "P-6m2", "property": "plasma frequency and Fermi velocity", "method": {"name": "r²SCAN", "program": "The DFT code and BoltzTraP2 26.3.1", "known_error": "In our tests on 28 metals, its plasma frequencies missed the measured ones by 13% in the median and were mostly too high, most of all in the magnets Fe and FeSn, at 1.7 and 2.6 times the measured."}, "notes": ["BoltzTraP2 interpolated the bands from 128 irreducible k-points. The sums over the Fermi surface are at 300 K, without spin–orbit coupling. The plasma frequency is Drude's, unscreened. All electrons are taken to have one mean free path λ, which isn't calculated. Correlations that make electrons heavier are left out.", "These are the figures of the magnetic order that is given, and can change much with that order."], "caution": "The crystal's structure or ground state is in some doubt; see the notes after the results.", "structure": {"cell": {"a": 5.84, "c": 4.778}, "sites": [["Ti", "3j", 0.5053, 0.4947, 0], ["Ti", "3k", 0.8339, 0.1661, 0.5], ["Zn", "1a", 0, 0, 0], ["Bi", "1d", "1/3", "2/3", 0.5]], "relaxed_in": "r²SCAN", "starting_structure": "a calculated one from the Alexandria database"}, "values": {"plasma_frequency_eV": 2.2, "rms_fermi_velocity_1e5_m_per_s": 2.39, "resistivity_times_mean_free_path_1e-16_ohm_m2": 25.4, "lowest_plasma_frequency_eV": 1.76, "highest_plasma_frequency_eV": 2.88, "resistivity_times_mean_free_path_along_best_axis_1e-16_ohm_m2": 15.0, "resistivity_times_mean_free_path_along_worst_axis_1e-16_ohm_m2": 38.9, "spin_polarisation_of_current_percent": 17}, "ground_state": {"method": "r²SCAN", "program": "dft", "energy_above_hull_meV_per_atom": 57, "magnetic_order": "ferrimagnetic"}, "notes_on_the_results": {"notes": ["The plasma frequency is 1.76 eV in the ab plane and 2.88 along c, with a root mean square of 2.20.", "The resistivity times λ is 38.9 × 10⁻¹⁶ Ω m² in the ab plane and 15.0 along c, with a harmonic mean of 25.4.", "The mean plasma frequency is 1.68 eV for the majority spin and 1.42 eV for the minority spin, which add in squares. In these sums the two spins have 0.33 and 0.24 states per eV and atom, with root-mean-square velocities of 2.42 and 2.36 × 10⁵ m/s. With one relaxation time, the current's spin polarisation is 17%, in favour of the majority spin.", "The remaining notes are on the crystal's structure and ground state.", "DFT often gives a metal weak moments that the real one lacks, so this one's may not be real."]}, "run_times": {"this_property": ["r²SCAN single point with band energies, 3 runs (8 atoms, 891 k-points, spin-polarised): from 30 s (bands at 60 k-points) to 48 s (bands at 320 k-points) on 16 vCPUs (Intel Xeon), summing to 1.9 min.", "BoltzTraP2, band interpolation and Boltzmann transport, 2 runs (8 atoms, 15 bands): 6 s (60 irreducible k-points) and 7 s (128 irreducible k-points) on 4 vCPUs (Intel Xeon).", "Together these used 32 vCPU-minutes."]}}